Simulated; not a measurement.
{"formula": "CaZn2", "space_group": "Imma", "property": "relaxed structure and ground state", "method": {"name": "rVV10", "program": "VASP 6.6.1", "in_general": "The crystal is relaxed with density functional theory in VASP, a plane-wave PAW code, using rVV10, a nonlocal van der Waals functional, with spin. DFT starts from a learned potential's guess (PET-MAD or PET-OMat) where that lies near the starting structure, and from the starting structure too where the guess goes far. A few collinear magnetic orders are tried wherever a moment survives, and the relaxation keeps the starting symmetry unless such an order lowers it. All this is at 0 K, for perfectly ordered crystals, without zero-point energy, spin–orbit coupling or a Hubbard U. VASP gives the energies, forces and stresses, and our own optimiser moves the atoms and the cell, with the stress corrected for the finite cutoff."}, "values": {"volume_Å3_per_atom": 21.28, "density_g_per_cm3": 4.44, "formation_energy_eV_per_atom": -0.34, "band_gap_eV": 0.0, "magnetic_order": "none"}, "structure": {"cell": {"a": 4.572, "b": 7.346, "c": 7.605}, "sites": [["Ca", "4e", 0, 0.25, 0.0478], ["Zn", "8h", 0, 0.0574, 0.6644]], "relaxed_in": "rVV10", "starting_structure": "a calculated one from the Materials Project", "before_relaxation": {"space_group": "Imma", "cell": {"a": 4.549, "b": 7.343, "c": 7.431}, "sites": [["Ca", "4e", 0, 0.25, 0.0527], ["Zn", "8h", 0, 0.0642, 0.6635]]}}, "notes_on_the_results": {"notes": ["Relaxed CaZn₂: space group Imma, 6 atoms in the primitive cell, 21.28 Å³ per atom, 4.44 g/cm³", "Neighbours: Ca has 12 Zn (6 at 3.14, 2 at 3.24 and 4 at 3.33 Å) and 4 Ca (2 at 3.74 and 2 at 3.83 Å). Zn has 4 Zn (2 at 2.63, 1 at 2.64 and 1 at 2.83 Å) and 6 Ca (3 at 3.14, 1 at 3.24 and 2 at 3.33 Å).", "Formation energy: −0.340 eV per atom, from fcc Ca (space group Fm-3m) and hcp Zn (space group P6_3/mmc).", "Magnetism: no moments. No lower state came from starting with parallel spins.", "Band gap (rVV10): none, so it is a metal. The density of states at the Fermi level, averaged over about 0.1 eV, is 0.56 per eV per atom."]}, "run_times": {"this_calculation": ["VASP, rVV10 single point, 4 runs (6 atoms): from 35 s (180 k-points, light settings) to 90 s (360 k-points) on 16 vCPUs, summing to 3.7 min.", "The learned potential PET-OMat, finite-difference Hessian to precondition DFT's relaxation, 2 runs (6 atoms): 7 to 8 s each on 4 vCPUs (Intel Xeon).", "VASP, rVV10 relaxation, 2 runs (6 atoms): 3.5 min (160 k-points, 4 steps) and 4.8 min (360 k-points, 3 steps) on 16 vCPUs (AMD EPYC).", "VASP, rVV10 single point with band energies (6 atoms, 360 k-points, bands at 145 k-points): 95 s on 16 vCPUs (AMD EPYC).", "Together these used 3.7 vCPU-hours."]}}